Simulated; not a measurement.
{"formula": "BaZnGaF7", "space_group": "P2_1/c", "property": "point defect", "of": {"defect": "Zn on Ga's site"}, "method": {"name": "r²SCAN supercell at one k-point, searched from several starting structures in PBEsol, corrected for its size, and set against HSE06's band edges", "program": "VASP 6.6.1, with our DFT code for the band edges and the permittivity, and pydefect 0.10.1 for the correction"}, "notes": ["Charges from +1 to −1 were calculated, in a supercell of 80 atoms whose images lie 10.1 Å apart. There, at one mean-value k-point, away from Γ, VASP relaxed nine defect structures with PBEsol, and then, with r²SCAN, the best at each charge that the defect held. A relaxation stops, often at its first step in the second functional, once it is predicted to gain under 4 meV more in the first or 8 meV in the second, and that gain is counted. One that runs out of steps may have up to 50 meV left. The size correction (after Kumagai and Oba) uses a static permittivity of 8.1 to 10.3 by axis.", "No charge more negative than −1 was calculated, so any level at which this Zn takes electrons into its own s shell is missing. Only the nearest neighbours are listed, so longer bonds may be left out.", "The remaining notes are on the crystal's structure and ground state.", "The gap of a halide in r²SCAN is typically 25 to 35% too narrow, by our tests."], "caution": "Some of these results are doubtful; see the notes after them.", "structure": {"cell": {"a": 5.381, "b": 10.792, "c": 9.053, "beta": 94.91}, "sites": [["Ba", "4e", 0.2221, 0.1682, 0.0406], ["Zn", "4e", 0.1825, 0.5631, 0.1145], ["Ga", "4e", 0.31, 0.6204, 0.7388], ["F", "4e", 0.0152, 0.5209, 0.7254], ["F", "4e", 0.1106, 0.7329, 0.2096], ["F", "4e", 0.1509, 0.095, 0.5018], ["F", "4e", 0.2886, 0.5919, 0.5304], ["F", "4e", 0.3327, 0.6511, 0.9431], ["F", "4e", 0.4007, 0.2112, 0.7798], ["F", "4e", 0.4997, 0.5294, 0.2376]], "relaxed_in": "r²SCAN", "starting_structure": "a measured one from the Crystallography Open Database"}, "values": {"stable_charges": null, "transition_levels": null, "formation_energy_with_fermi_level_at_valence_band_top_eV": null, "formation_energy_with_fermi_level_in_mid_gap_eV": null}, "ground_state": {"method": "r²SCAN", "program": "our DFT code", "energy_above_hull_meV_per_atom": 0, "magnetic_order": "none"}, "notes_on_the_results": {"notes": ["The band edges are HSE06's, by our DFT code, 7.4 eV apart. Aligned by the mean electrostatic potential, HSE06's valence-band top lies 1.32 eV below r²SCAN's, and its conduction-band bottom 0.46 eV above r²SCAN's, whose gap is 5.62 eV with the supercell's settings. Unless it is said below, a deep level stays put while those edges move, so its depth changes by that edge's shift.", "The defect's levels aren't settled, since at a charge of +1 a run didn't finish or didn't settle.", "The study goes on without counting those runs of the defect, so none of the numbers below is settled. As the Fermi level rises through the gap, the defect's charge goes from 0 to −1. (0/−1) lies 2.57 eV above the valence-band top and 4.83 eV below the conduction-band bottom: its hole traps itself on a single Zn (one with 6 F neighbours). That comes from the closed shell's own orbital, counted from the band edge, which avoids the self-interaction that spreads such a carrier. This level moves with that edge, so HSE06's shift is no part of its depth. A missing state could only deepen the acceptor level.", "At a charge of −1, it has 6 F at 1.97 to 2.07 Å, where Ga had 6 F at 1.86 to 1.92 Å. At a charge of 0 the defect has the trapped hole. 58% of its orbital is on one Zn, with 39% in all on four F nearby. The Zn's 6 bonds to F, of 1.97 to 2.07 Å, shorten by between 0.01 and 0.21 Å.", "Formation energy, not settled: −0.91 eV with the Fermi level in mid-gap (0.22 eV at the valence-band top and −4.61 eV at the conduction-band bottom), under the conditions of growth that favour the defect most, with chemical potentials, counted from the elements at 0 K, of −5.63 eV for Zn and −8.69 eV for Ga, in equilibrium with F₂ gas at 1000 K and 1 bar, solid BaGaF₅ from the Materials Project and solid Ba₂Zn₇F₁₈ from the Materials Project. Under the conditions that favour it least, it costs 3.13 eV more. Where the energy is below zero, the defect would form until it had moved the Fermi level.", "At a charge of 0 the defect can capture an electron from the conduction-band bottom, which frees 4.83 eV. Its luminescence isn't settled, since its levels aren't, so these numbers are only for information. The atoms then move, by 3.4 amu^½ Å in mass-weighted distance, and give 1.71 eV to phonons, so the emission peaks at 3.12 eV. Of that relaxation, 0.60 eV is the correction for the cell's size, mostly for the ions' polarisation beyond it. The motion and its forces are only those within the cell. By the forces that set off that motion, the phonons' mean energy is 60 meV, and so the Huang–Rhys factor is 29. That makes the band 0.75 eV wide at half its height in the cold, and 0.83 eV at 300 K. The two states' parabolas cross 1.4 eV up, which is the classical barrier to capture without light. Any error in HSE06's gap passes into these energies.", "At a charge of +1 at least one starting structure didn't settle, or rearranged the whole cell, and is left out."], "on_the_method": {"known_error": "This sort of defect wasn't checked systematically, but donors' levels deeper than 0.1 eV were 0.4 eV from measured ones on average, and anion vacancies' 0.6 eV; formation energies were 0.5 eV off for Schottky and Frenkel pairs, nearly all in halides, and a like calculation of neutral oxygen vacancies was 0.8 eV off."}}, "run_times": {"this_property": ["Our DFT code, r²SCAN single point (40 atoms, 24 k-points): 7 s on 16 vCPUs (AMD EPYC 9R45).", "Our DFT code, HSE06 single point with band energies (40 atoms, 12 k-points, bands at 1 k-point): 6.2 min on 16 vCPUs (Intel Xeon).", "Our DFT code, r²SCAN single point with band energies (40 atoms, 40 k-points, bands at 4 k-points): 14 s on 16 vCPUs (AMD EPYC).", "Our DFT code, r²SCAN DFPT Γ-point phonons, permittivity and Born charges with their ground state (40 atoms, 24 k-points, further k-points of its own for the field's response): 2.0 min on 16 vCPUs (AMD EPYC).", "pydefect, finite-size charge corrections, 15 runs: 2 to 3 s each on 4 vCPUs, summing to 33 s.", "Its runs, timed or not, include those on the perfect crystal, and any on an element, but not those behind its hull of competing phases."]}}